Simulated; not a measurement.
{"formula": "AgVO3", "space_group": "R-3", "property": "elastic stiffness", "method": {"name": "r²SCAN, from the stresses under strains of about 1% with the atoms relaxed, at 0 K", "program": "dft", "known_error": "In our tests of r²SCAN on semiconductors and insulators without moments, the bulk modulus was typically 6% from the measured one (167 crystals), and the shear modulus 4%, mostly too high (57)."}, "notes": ["The constants are the independent ones, in Voigt's notation, with x along a and y in the plane of a and b.", "The first three moduli are a polycrystal's, as Hill's means of Reuss's and Voigt's bounds, and they give the sound speeds and the Debye temperature. The hydrostatic bulk modulus is a single crystal's, in the limit of zero pressure. The minimum conductivity is Cahill's estimate of what vibrations alone would carry in the same solid fully disordered, at high temperature, and isn't the crystal's.", "An elastically stable crystal can still have unstable vibrations.", "The remaining notes are on the crystal's structure and ground state.", "r²SCAN puts Cu's and Ag's filled d levels too high, so such a compound's gap is typically 0.8 to 1.5 eV too narrow, and can close."], "caution": "Some of these results are doubtful; see the notes after them.", "structure": {"cell": {"a": 5.025, "c": 16.282}, "sites": [["Ag", "6c", 0, 0, 0.1456], ["V", "6c", 0, 0, 0.3526], ["O", "18f", 0.003, 0.3889, 0.9342]], "relaxed_in": "r²SCAN", "starting_structure": "a calculated one from the Open Quantum Materials Database"}, "values": {"bulk_modulus_GPa": 121, "shear_modulus_GPa": 31.9, "young_modulus_GPa": 88.0, "poisson_ratio": 0.38, "elastically_stable": true, "elastic_constants_GPa": {"C11": 213, "C12": 109, "C13": 80.9, "C33": 148, "C44": 17.6, "C14": 8.6, "C15": 4.4}, "density_g_per_cm3": 5.79, "hydrostatic_bulk_modulus_GPa": 117, "bulk_modulus_bounds_GPa": [117, 124], "shear_modulus_bounds_GPa": [26.2, 37.7], "universal_anisotropy_index": 2.2, "bulk_over_shear_modulus": 3.78, "young_moduli_along_x_y_z_GPa": [134, 134, 107], "linear_compressibilities_along_x_y_z_per_TPa": [1.94, 1.94, 4.65], "longitudinal_sound_speed_km_per_s": 5.31, "transverse_sound_speed_km_per_s": 2.35, "mean_sound_speed_km_per_s": 2.65, "debye_temperature_K": 346, "minimum_lattice_thermal_conductivity_W_per_m_K": 1.1}, "measured": ["Measured on AgVO3 (orthorhombic): density 5200 kg/m³."], "ground_state": {"method": "r²SCAN", "program": "dft", "energy_above_hull_meV_per_atom": 24, "magnetic_order": "none"}, "notes_on_the_results": {"notes": ["The crystal is so anisotropic that its polycrystal's shear modulus, and what follows from that, is only a rough guide.", "The remaining notes are on the crystal's structure and ground state.", "The crystal lies 24 meV per atom above another structure of this formula, one from the Materials Project in space group Cm."]}, "run_times": {"this_property": ["r²SCAN relaxation in a fixed cell for the elastic constants, 5 runs (10 atoms, 196 k-points): from 2 s (1 step) to 26 s (6 steps) on 16 vCPUs, summing to 70 s."]}}